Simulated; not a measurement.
{"formula": "Li3LaSm2Se6", "space_group": "C2/m", "property": "band gap", "method": {"name": "HSE06, without phonons or spin–orbit coupling", "program": "our DFT code", "known_error": "In our tests on six semiconductors with 4f electrons in the core, HSE06's gap was narrower than the measured one, mostly an edge of absorption, by 0.35 eV on average and by up to 0.6."}, "notes": ["HSE06's band edges were sought on its k-mesh, at points where the ground state's bands lie at or near their edges, and where its own levels pointed to a narrower gap. So a place that symmetry doesn't fix is usually taken from those bands, and is only rough.", "Real 4f levels can lie within the gap, and absorb light below it.", "Coordinates of k are in the reciprocal axes of the conventional cell.", "The remaining notes are on the crystal's structure and ground state.", "Sm is calculated as trivalent, with its 4f electrons held in the core, so their moment and levels are left out. Its PAW file is pslibrary's, regenerated with an added f projector that was set by agreement with VASP.", "Sm's empty 4f level may really lie below the conduction band, and narrow the gap."], "structure": {"cell": {"a": 7.266, "b": 12.598, "c": 6.952, "beta": 110.28}, "sites": [["Li", "2a", 0, 0, 0], ["Li", "4g", 0, 0.3285, 0], ["La", "2d", 0, 0.5, 0.5], ["Sm", "4h", 0, 0.1663, 0.5], ["Se", "4i", 0.2444, 0, 0.7577], ["Se", "8j", 0.2447, 0.1706, 0.244]], "relaxed_in": "r²SCAN", "starting_structure": "a calculated one from the Alexandria database"}, "values": {"band_gap_eV": 2.29, "gap_type": "indirect", "valence_top_at": "Γ", "conduction_bottom_at": "zone-boundary point k = (0, 1, 0)", "least_direct_gap_eV": 2.78, "least_direct_gap_at": "near k = (0.47, 0.54, −0.5)"}, "ground_state": {"method": "r²SCAN", "program": "our DFT code", "energy_above_hull_meV_per_atom": 12, "band_gap_eV": 1.93, "magnetic_order_without_4f_moments": "none"}, "run_times": {"this_property": ["Our DFT code, HSE06 single point with band energies (12 atoms, 36 k-points, bands at 4 k-points): 2.2 min on 16 vCPUs (Intel Xeon)."]}}